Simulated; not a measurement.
{"formula": "Ag3VTe4", "space_group": "P-43m", "property": "relaxed structure and formation energy", "method": {"name": "r²SCAN+rVV10", "program": "dft", "known_error": "On compounds with a large volume per atom in our tests, it missed measured formation enthalpies by 0.06 eV per atom and volumes by 1.7% on average. Its competing phases and elements may have used any of our builds. Put on one zero, their energies agreed within 0.13 meV per atom in nine of ten, but about one magnetic run in fifty ended in another state."}, "notes": ["A learned potential took the relaxation's first steps, and DFT finished it. No distortion of lower symmetry was looked for, except any that an order of spins or orbitals brings, so the crystal may be unstable against one.", "The values with spin–orbit coupling rest on a further run, with no atom moved. All the others leave it out.", "The hull is built from a list of measured and predicted phases of these elements, in the same method. Most of those were relaxed by a learned potential and then loosely by DFT, which in a few left the potential's cell as it was.", "In our tests the cohesive energies of 22 transition metals missed by 0.4 eV per atom on average, and a compound carries its elements' errors in proportion.", "The formation energy is relative to fcc Ag, bcc V and trigonal Te.", "Our list of phases has no other structure of this formula, so none was compared.", "r²SCAN+rVV10 puts Cu's and Ag's filled d levels too high, so such a compound's gap is typically 0.6 to 1.1 eV too narrow, and can close."], "caution": "Some of these results are doubtful; see the notes after them.", "values": {"formation_energy_eV_per_atom": -0.145, "energy_above_hull_meV_per_atom": 105, "cohesive_energy_eV_per_atom": 3.2, "band_gap_eV": 0.66, "gap_is_direct": false, "least_direct_gap_eV": 0.91, "density_g_per_cm3": 5.83, "volume_Å3_per_atom": 31.5, "magnetic_order": "none", "formation_energy_with_spin_orbit_eV_per_atom": -0.14, "band_gap_with_spin_orbit_eV": 0.57, "least_direct_gap_with_spin_orbit_eV": 0.9, "dimensions_of_bonding": 3, "is_polar": false, "nearest_neighbours_Å": {"V–Te": 2.62, "Ag–Te": 2.7}, "neighbours": {"Ag": "4 Te at 2.70 Å and 2 V at 3.16 Å [AgTe₄ tetrahedron, angles 105 to 112°]", "V": "4 Te at 2.62 Å and 6 Ag at 3.16 Å [VTe₄ tetrahedron]", "Te": "1 V at 2.62 Å and 3 Ag at 2.70 Å"}, "lowest_mixture_of_other_formulas": [{"formula": "Ag2Te", "space_group": "P2_1/c", "share_of_atoms": 0.562, "formation_energy_eV_per_atom": -0.081, "structure_is_from": "the Materials Project"}, {"formula": "VTe2", "space_group": "Pa-3", "share_of_atoms": 0.375, "formation_energy_eV_per_atom": -0.547, "structure_is_by_analogy": true}, {"formula": "Te", "share_of_atoms": 0.062}], "energy_above_that_mixture_meV_per_atom": 105}, "structure": {"cell": {"a": 6.316}, "sites": [["Ag", "3c", 0, 0.5, 0.5], ["V", "1b", 0.5, 0.5, 0.5], ["Te", "4e", 0.2602, 0.2602, 0.2602]], "relaxed_in": "r²SCAN+rVV10", "before_relaxation": {"source": "a calculated one, made by putting other elements into a structure from the Materials Project or the Crystallography Open Database and relaxing it with the learned potential PET-OMat", "space_group": "P-43m", "cell": {"a": 6.522}, "sites": [["Ag", "3c", 0, 0.5, 0.5], ["V", "1b", 0.5, 0.5, 0.5], ["Te", "4e", 0.2689, 0.2689, 0.2689]]}}, "notes_on_the_results": {"notes": ["With a gap as narrow as this crystal's, r²SCAN+rVV10 can put the wrong valley lowest, as it does in Ge.", "Through its 4 Te, Ag shares edges with 2 V, and corners with 8 Ag (Ag–Te–Ag 112°). Through its 4 Te, V shares edges with 6 Ag.", "The relaxed crystal is itself among the listed phases, one built by analogy with a form of Cu₃VTe₄.", "No lower state came from starting with parallel spins.", "The band gap is indirect, from R to Γ. The least direct gap lies at a point near k = (0.5, 0.5, 0.07). Here k is in the reciprocal axes of the conventional cell."]}, "run_times": {"relaxation_and_ground_state": ["r²SCAN+rVV10 single point, 5 runs (8 atoms): from 7 s (54 k-points, light settings) to 13 s (256 k-points) on 4 vCPUs (AMD EPYC), summing to 53 s.", "r²SCAN+rVV10 relaxation (8 atoms, 5×5×5 k-mesh, 5 steps): 23 s on 4 vCPUs (AMD EPYC).", "r²SCAN+rVV10 single point with band energies, 3 runs (8 atoms, 5×5×5 k-mesh): from 11 s (bands at 7 k-points) to 18 s (bands at 36 k-points) on 4 vCPUs (AMD EPYC), summing to 44 s.", "r²SCAN+rVV10+SOC single point with band energies (8 atoms, 54 k-points, bands at 10 k-points): 13 s on 16 vCPUs (AMD EPYC).", "Together these used 11 vCPU-minutes."]}}